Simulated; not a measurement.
{"formula": "Ti2Fe2Co2InGa", "space_group": "P-4m2", "property": "Bader charges", "method": {"name": "r²SCAN, with Bader's analysis of the density", "program": "our DFT code", "known_error": "In our tests on over 100 crystals, our DFT code's and VASP's mean charges of an element differed by 0.01 e in the median, and by about 0.3 e at most, in perchlorates, where our DFT code's match a calculation with all the electrons."}, "notes": ["A Bader charge is not an oxidation state: in a salt it's usually smaller, and in an alloy it also counts how the atoms share the space.", "Our own script averages the atoms' charges, and gives any maximum of the density on a bond between two like atoms of a non-metal or metalloid to those atoms.", "Electrons between the atoms, as in an electride, count as an atom's unless the density has a maximum there.", "The remaining notes are on the crystal's structure and ground state.", "r²SCAN puts the magnetic metals Cr, Fe and Co too low in energy beside many of their compounds, so one that has been made can seem unstable, most of all where that element is among its competing phases.", "r²SCAN can give a metal moments that are too large, or that the real one lacks, and can choose the wrong order."], "values": {"mean_charges_e": {"Ti": 1.27, "Fe": -0.46, "Co": -0.67, "In": -0.14, "Ga": -0.14}, "mean_basin_volumes_Å3": {"Ti": 9.9, "Fe": 14.1, "Co": 14.4, "In": 16.8, "Ga": 13.9}}, "structure": {"cell": {"a": 4.274, "c": 5.884}, "sites": [["Ti", "1a", 0, 0, 0], ["Ti", "1c", 0.5, 0.5, 0.5], ["Fe", "2g", 0, 0.5, 0.2617], ["Co", "2g", 0, 0.5, 0.7367], ["In", "1b", 0.5, 0.5, 0], ["Ga", "1d", 0, 0, 0.5]], "relaxed_in": "r²SCAN", "starting_structure": "a calculated one from the Open Quantum Materials Database"}, "ground_state": {"method": "r²SCAN", "program": "our DFT code", "energy_above_hull_meV_per_atom": 137, "magnetic_order": "antiferromagnetic"}, "run_times": {"this_property": ["Our DFT code, r²SCAN single point with Bader charges (8 atoms, 864 k-points, spin-polarised): 80 s on 16 vCPUs (AMD EPYC)."]}}